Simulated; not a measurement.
{"formula": "C2H3AgN4", "space_group": "C2/c", "property": "band gap under pressure", "method": {"name": "r²SCAN+rVV10, from cells of slightly less and more volume with the shape and atoms relaxed, at 0 K", "program": "dft", "known_error": "In our tests of r²SCAN on nine mostly stiff crystals without moments, the gap's dE/d ln V was on average 1.0 eV from the measured one and its dE/dP 7 meV per GPa, though a soft crystal's error per GPa can be many times that."}, "notes": ["The remaining notes are on the crystal's structure and ground state.", "Another structure of this formula may hold other molecules, as an isomer does, and then isn't a form of the same compound.", "The gap in r²SCAN+rVV10 is typically 20 to 30% too narrow, by our tests."], "caution": "The crystal's structure or ground state is in some doubt; see the notes after the results.", "values": {"gap_slope_with_pressure_meV_per_GPa": -49.3, "gap_slope_with_log_volume_eV": 1.38, "least_direct_gap_slope_with_log_volume_eV": 1.38, "hydrostatic_bulk_modulus_GPa": 27.9}, "structure": {"cell": {"a": 9.463, "b": 11.384, "c": 7.483, "beta": 96.68}, "sites": [["Ag", "8f", 0.1222, 0.1191, 0.1268], ["C", "8f", 0.0681, 0.3727, 0.5467], ["C", "8f", 0.1227, 0.2594, 0.6218], ["N", "8f", 0.0737, 0.1545, 0.565], ["N", "8f", 0.1475, 0.0759, 0.6723], ["N", "8f", 0.2249, 0.246, 0.7596], ["N", "8f", 0.2376, 0.1299, 0.7894], ["H", "8f", 0.0404, 0.3871, 0.9216], ["H", "8f", 0.0633, 0.3726, 0.4004], ["H", "8f", 0.1356, 0.4451, 0.6007]], "relaxed_in": "r²SCAN+rVV10", "starting_structure": "a measured one from the Crystallography Open Database"}, "ground_state": {"method": "r²SCAN+rVV10", "program": "dft", "energy_above_hull_meV_per_atom": 287, "band_gap_eV": 3.55, "magnetic_order": "none"}, "notes_on_the_results": {"notes": ["With 2% less and more volume (steps of 0.02 in ln V), and the shape and atoms relaxed, the pressure changes by +0.61 and −0.51 GPa, which is a bulk modulus of 27.9 GPa. Each 1% of volume changes a by 0.36%, b by 0.07% and c by 0.63%, and the angles too.", "The r²SCAN+rVV10 gap changes by −26 meV when squeezed and by +29 meV when stretched, so dE/d ln V is 1.38 eV and dE/dP is −49.3 meV per GPa.", "The gap stays direct, so the least direct gap has nearly the same slope.", "The remaining notes are on the crystal's structure and ground state.", "The crystal's strongest bonds, judged by their lengths, formed layers before its relaxation, and now form a three-dimensional network.", "Another structure of this formula, in space group C2/c too but with its atoms arranged differently, lies 73 meV per atom below the crystal."]}, "run_times": {"this_property": ["r²SCAN+rVV10 relaxation in a fixed cell, 7 runs (40 atoms, 96 k-points): from 16 s (3 steps) to 50 s (9 steps) on 16 vCPUs (AMD EPYC), summing to 4.3 min.", "r²SCAN+rVV10 single point with band energies, 3 runs (40 atoms, 3×3×3 k-mesh): from 11 s (bands at 30 k-points) to 14 s (bands at 50 k-points) on 16 vCPUs (AMD EPYC), summing to 37 s.", "Together these used 78 vCPU-minutes."]}}